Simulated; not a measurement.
{"formula": "La2O2(SO4)", "space_group": "C2/c", "property": "point defect", "of": {"defect": "interstitial O"}, "method": {"name": "DD-RSH-CAM supercell at one k-point, with the atoms held where r²SCAN left them after a search in PBEsol, and corrected for its size", "program": "VASP 6.6.1, with our DFT code for the band gap and the permittivities, and pydefect 0.10.1 for the correction", "known_error": "This sort of defect wasn't checked systematically, but donors' levels deeper than 0.1 eV were 0.4 eV from measured ones on average, and anion vacancies' 0.2 eV."}, "notes": ["Charges from +2 to −2 were calculated, in a supercell of 72 atoms whose images lie 9.6 Å apart. There, at one mean-value k-point, away from Γ, VASP relaxed 16 defect structures with PBEsol, and then, with r²SCAN, the best at each charge that the defect held. A relaxation stops, often at its first step in the second functional, once it is predicted to gain under 4 meV more in the first or 8 meV in the second, and that gain is counted. One that runs out of steps may have up to 50 meV left. The size correction (after Kumagai and Oba) uses a static permittivity of 10.3 to 17.3 by axis.", "Each charge's spin was chosen at a k-point that splits degenerate levels, and in PBEsol unless another came close there, so a higher one may be the true one. Only its likeliest places were calculated, so a lower one may have been missed. Only the nearest neighbours are listed, so longer bonds may be left out.", "The remaining notes are on the crystal's structure and ground state.", "The gap in r²SCAN is typically 20 to 30% too narrow, by our tests."], "caution": "Some of these results are doubtful; see the notes after them.", "structure": {"cell": {"a": 14.409, "b": 4.288, "c": 8.389, "beta": 107.05}, "sites": [["La", "8f", 0.1673, 0.0057, 0.0836], ["S", "4e", 0, 0.442, 0.25], ["O", "8f", 0.001, 0.2387, 0.3941], ["O", "8f", 0.0888, 0.3657, 0.7931], ["O", "8f", 0.2473, 0.4869, 0.6236]], "relaxed_in": "r²SCAN", "starting_structure": "a calculated one from the Materials Project"}, "values": {"host_band_gap_eV": 8.55, "stable_charges": [2, 0, -1, -2], "transition_levels": [{"charges": "+2/0", "above_valence_band_eV": 1.99, "below_conduction_band_eV": 6.57}, {"charges": "0/-1", "above_valence_band_eV": 4.37, "below_conduction_band_eV": 4.18}, {"charges": "-1/-2", "above_valence_band_eV": 4.59, "below_conduction_band_eV": 3.96}]}, "ground_state": {"method": "r²SCAN", "program": "our DFT code", "energy_above_hull_meV_per_atom": 0, "magnetic_order": "none"}, "notes_on_the_results": {"notes": ["VASP then ran DD-RSH-CAM on five of the defect's structures and on the perfect cell, with the atoms held. Those are the states that were stable in r²SCAN or might become so, and the hybrid hasn't tested any other charge. The valence-band top is the perfect cell's highest level, moved by r²SCAN's step from its k-point to the true top, and the gap of 8.6 eV is DD-RSH-CAM's by our DFT code. DD-RSH-CAM's share of exact exchange falls from 100% at short range to 28% at long range, which is the inverse of the crystal's electronic permittivity, and is half way between at 0.3 Å.", "As the Fermi level rises through the gap, the defect's charge goes from +2 to 0, then −1, then −2. (+2/0) lies 1.99 eV above the valence-band top and 6.57 eV below the conduction-band bottom. It takes more than one electron at once (negative U), and there the charge +1 lies 0.17 eV higher. (0/−1) lies 4.37 eV above the valence-band top and 4.18 eV below the conduction-band bottom. (−1/−2) lies 4.59 eV above the valence-band top and 3.96 eV below the conduction-band bottom.", "Counting from the valence-band top, the study from r²SCAN's energies, in HSE06's gap of 6.8 eV, has (+2/+1) at 0.99 eV; (+1/0) at 1.01 eV; (0/−1) at 3.23 eV; (−1/−2) at 3.33 eV. That puts (+2/+1) 5.81 eV, (+1/0) 5.78 eV, (0/−1) 3.56 eV and (−1/−2) 3.46 eV below HSE06's conduction-band bottom.", "At a charge of −2, it has 3 La at 2.21 to 2.41 Å, 5 O at 2.37 to 2.69 Å and 1 S at 2.61 Å, and 2 O atoms have moved 0.6 to 0.7 Å away from it. At a charge of −1, with one unpaired electron and 88% of the atoms' spin on two O, it has 2 O at 2.04 to 2.36 Å and 3 La at 2.31 to 2.43 Å. At a charge of 0, it has 1 O at 1.47 Å. At a charge of +2, it has 2 O at 1.46 Å.", "At a charge of +2, DD-RSH-CAM leaves a force of 1.6 eV/Å, net of any in the perfect cell, on an atom, so that state might gain up to some tenths of an eV by relaxing.", "Much of the conduction-band bottom lies on La, whose 4f levels r²SCAN misplaces, so the defect's levels are less sure than usual.", "The charge −1 is stable by only 0.11 eV, which is within this method's error, so it may not be stable at all. In our tests on nine oxides of Zn, Cd or main-group metals, DD-RSH-CAM's gap was always wider than the measured one, by 0.7 eV on average. So this gap may be too wide, and levels may lie nearer one edge or both than is given."]}, "run_times": {"this_property": ["Our DFT code, r²SCAN DFPT permittivity and Born charges with their ground state (18 atoms, 36 k-points, further k-points of its own for the field's response): 12 s on 16 vCPUs (AMD EPYC).", "Our DFT code, RPA@r²SCAN dielectric matrix at one q-point with its ground state (18 atoms, 3 k-points, 1,034 empty bands, 150 eV screening cutoff): 31 s on 16 vCPUs (AMD EPYC).", "Our DFT code, DD-RSH-CAM single point (18 atoms, 30 k-points): 64 s on 16 vCPUs (AMD EPYC).", "Our DFT code, DD-RSH-CAM's screened stand-in single point with band energies (18 atoms, 30 k-points, bands at 3 k-points): 1.7 min on 16 vCPUs (AMD EPYC).", "Our DFT code, r²SCAN single point (18 atoms, 36 k-points): 9 s on 4 vCPUs (AMD EPYC).", "Our DFT code, HSE06 single point with band energies (18 atoms, 30 k-points, bands at 3 k-points): 90 s on 16 vCPUs (AMD EPYC).", "Our DFT code, r²SCAN single point with band energies (18 atoms, 80 k-points, bands at 4 k-points): 16 s on 4 vCPUs (AMD EPYC).", "Our DFT code, r²SCAN DFPT Γ-point phonons, permittivity and Born charges with their ground state (18 atoms, 36 k-points, further k-points of its own for the field's response): 34 s on 16 vCPUs (AMD EPYC).", "pydefect, finite-size charge corrections, 20 runs: 2 to 4 s each on 4 vCPUs, summing to 56 s.", "Its runs, timed or not, include those on the perfect crystal, and the semilocal search for the defect's structures."]}}